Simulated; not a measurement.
{"property": "core-level binding energies and their shifts (XPS)", "surface": "bare Cu(111)", "species": "MoCl5 (molybdenum pentachloride), adsorbed whole. Its Mo is bonded to 3 Cu of the surface; 2 of its Cl are each bonded to 1 Cu of the surface; 2 of its Cl are each bonded to 2 Cu of the surface.", "structure_from": "r²SCAN+rVV10 in our DFT code relaxed it, after a search with a learned potential. It's the lowest structure found in which the adsorbate stays whole, and its reactions, which may lead lower, weren't searched for. In that functional it lies at -3.84 eV from the clean slab and the free adsorbate.", "series": ["Core levels after adsorption of compounds of Mo on bare Cu(111), changing the ligands", "Core levels after adsorption of the compounds MCl5 on bare Cu(111), changing the central atom M", "Core levels after adsorption of MoCl5 on the close-packed faces of bare metals, changing the metal", "Core levels after adsorption of MoCl5 on the metals, nitrides and oxides that meet in selective deposition, changing the surface"], "slab": "The slab was cut from the bulk crystal, with 4 atomic layers. The lowest 2 are held at the bulk's places. Here its cell has 64 Cu, Mo and 5 Cl in all, on 0.88 nm², which makes 1.14 of the added species per nm².", "definition": "A binding energy is the energy that takes one electron out of that atom's core shell, with the other electrons relaxed and the nuclei held, as in the main line of an X-ray photoelectron spectrum (XPS). It counts from the Fermi level. For a shift from a gas, the clean face's work function is added. A shift is this line less the other, so that a positive one is a higher binding energy. Its initial-state part is the change in the depth of the shell's Kohn–Sham level without a hole, and its final-state part is the rest, which is negative where the hole is better screened. Satellites, multiplets and vibrations are left out.", "method": "Plane-wave PAW DFT in VASP 6.6.1, in r²SCAN, RPBE and PBEsol, all on that one structure, with a cutoff of 450 eV, real-space projectors, Gaussian smearing of 0.15 eV, a shifted 4×4 mesh, and the Coulomb kernel cut off across the vacuum. The PAW files are Cu, Mo_sv and Cl_GW. Each energy is the difference of two self-consistent total energies, with and without the hole (ΔSCF). The hole is spherical and has no spin, and the rest of the core is frozen. The runs are spin-polarised, with a free moment. The electron goes to the Fermi level. Our own classical correction, for a charge and its mirror image with the calculated dipole, takes out the repulsion of the hole's periodic images. Charges are Bader's, from critic2, and count the hole's own. They're only a rough guide to a shift, since a hole makes its atom's basin swell, and the border between two atoms of one element moves easily. So a species' gain of Bader electrons overstates what the hole draws from the slab, most of all where its atom is bonded to the surface. A bond here is a distance within about 0.4 Å of the sum of two covalent radii.", "scale": "The calculation gives only differences, so each functional is made to match one measured line of each element, which no shift depends on: Mo 3d5/2 at 227.9 eV from the Fermi level in molybdenum (as given by the X-Ray Data Booklet); Cl 2p3/2 at 207.39 eV in HCl gas (as given by Beach, 1985); Cu 2p3/2 at 932.7 eV from the Fermi level in copper (as given by the X-Ray Data Booklet).", "known_errors": "Our lab check was on faces of metals, clean and with atoms or small molecules. r²SCAN missed 19 measured shifts of the substrate's own top atoms by 0.07 eV on average, or 20% of their mean size (RPBE by 0.06 eV and PBEsol by 0.06 eV), and by 0.1 at most, and had the right sign in 15 of the 15 of 0.2 eV or more. It missed 34 binding energies by 0.20 eV on average, or 0.05% (RPBE by 0.26 eV and PBEsol by 0.27 eV), and by 0.7 at most. In a change of those from one species or surface to another it missed by 0.29 eV, or 23% of the changes' mean size. That met our own marks. It had no case like this one, with such a species on this sort of substrate, so these values' errors may be larger. A transition metal's own line in a compound is less sure: r²SCAN missed 6 measured shifts of Ti, Cr, Fe and Co between gases by 0.45 eV on average, or 18% (HSE06 by 0.30 eV). The scale of Mo is set in a metallic crystal, and carries over to other materials less well. On such scales r²SCAN's binding energies of gases were off from measurements by -0.1 to +0.1 eV for Sn, -1.2 to -0.3 eV for Ti, -1.1 to -0.3 eV for Cr, +0.3 to +0.4 eV for Fe and +0.2 to +0.9 eV for Co (at most 0.3%), and no other element was tested. A distance between such a line and another element's has that error too, and shifts between like compounds should be surer. On the molecules by which we chose the PAW files, r²SCAN's shifts differed on average from those of all-electron PySCF, whose whole core relaxes, by 0.17 eV for Mo (3%; 4 molecules; 0.04 eV in the final-state part alone), 0.09 eV for Cl (3%; 7 molecules; 0.03 eV in the final-state part alone) and 0.09 eV for Cu (16%; 3 molecules; 0.10 eV in the final-state part alone). In tests on Al, Cu or Ru, a line moved by 0.02 eV on average and 0.07 at most with the holes twice as far apart, at the same coverage (6 holes, in PBEsol); by 0.01 eV on average and 0.02 at most with a finer k-mesh (6 holes, in PBEsol); by 0.04 eV on average and 0.14 at most with a cutoff of 600 eV and exact projectors (6 holes, in r²SCAN). At the top of a tall species the holes' distance moved one by 0.11 eV. No thicker slab of a metal was tested. No shift of a surface species from a free molecule was checked against measurements, and such a one also has the error of the face's vacuum level. The lines are for this coverage, and include the field of the species in the other cells. In three PBEsol tests outside metals, a quarter of the coverage moved a line by 0.14 to 0.37 eV, or 14 to 27% of the species' change to the vacuum level. A line also depends on its structure: bonds 0.02 Å shorter moved one molecule's Hf 4f by 0.22 eV.", "substrate": {"about": "Its own lines are of a hole in a supercell of 64 atoms of the bulk crystal, at the slab's calculated lattice. The scales' crystals have lattices of their own, so even a pure metal's line can differ a little from the one that sets its scale.", "binding_energy_eV": {"Cu 2p3/2": {"r²SCAN": 932.8, "RPBE": 932.81, "PBEsol": 932.81}}, "clean_face's_work_function_eV": {"r²SCAN": 4.85, "RPBE": 4.61, "PBEsol": 4.92}, "work_function_with_the_species_in_r²SCAN_eV": 5.93}, "lines": [{"line": "Mo 3d5/2", "atom": "Mo1", "which_is": "Mo in MoCl5, bonded to 5 Cl, and to 3 Cu of the surface", "atoms_like_it_with_itself": 1, "bond_lengths_ang": {"Cl": [2.3, 2.43, 2.43, 2.53, 2.53], "surface Cu": [2.61, 2.97, 2.97]}, "height_over_the_clean_face's_outermost_heavy_atom_ang": 2.3, "doubt": "The atom has a moment, so its measured line is split by the hole's spin, and this is only about the mean of those parts.", "binding_energy_eV": {"r²SCAN": 228.62, "RPBE": 228.46, "PBEsol": 228.41}, "shifts": [{"from": "free Mo(CO)6's Mo bonded to 6 C", "eV": {"r²SCAN": -1.38, "RPBE": -1.64, "PBEsol": -1.46}, "initial-state_part_in_r²SCAN_eV": 1.03, "final-state_part_in_r²SCAN_eV": -2.41}], "in_r²SCAN": {"bader_charge_without_and_with_the_hole_e": [1.51, 1.21], "species'_gain_of_bader_electrons_with_the_hole": 1.05, "moment_without_and_with_the_hole_muB": [2.26, 1.87], "correction_for_the_hole's_images_already_included_eV": 0.0}}, {"line": "Cl 2p3/2", "atom": "Cl2", "which_is": "Cl in MoCl5, bonded to Mo, and to 2 Cu of the surface", "atoms_like_it_with_itself": 2, "bond_lengths_ang": {"Mo": [2.53], "surface Cu": [2.42, 2.45]}, "height_over_the_clean_face's_outermost_heavy_atom_ang": 2.1, "binding_energy_eV": {"r²SCAN": 198.45, "RPBE": 198.52, "PBEsol": 198.55}, "shifts": [{"from": "free HCl's Cl bonded to H", "eV": {"r²SCAN": -4.09, "RPBE": -4.26, "PBEsol": -3.92}, "initial-state_part_in_r²SCAN_eV": 0.21, "final-state_part_in_r²SCAN_eV": -4.3}], "in_r²SCAN": {"bader_charge_without_and_with_the_hole_e": [-0.55, -0.03], "species'_gain_of_bader_electrons_with_the_hole": 0.59, "correction_for_the_hole's_images_already_included_eV": -0.01}}, {"line": "Cl 2p3/2", "atom": "Cl3", "which_is": "Cl in MoCl5, bonded to Mo, and to Cu of the surface", "atoms_like_it_with_itself": 2, "bond_lengths_ang": {"Mo": [2.43], "surface Cu": [2.33]}, "height_over_the_clean_face's_outermost_heavy_atom_ang": 2.3, "binding_energy_eV": {"r²SCAN": 198.29, "RPBE": 198.37, "PBEsol": 198.41}, "shifts": [{"from": "free HCl's Cl bonded to H", "eV": {"r²SCAN": -4.25, "RPBE": -4.41, "PBEsol": -4.06}, "initial-state_part_in_r²SCAN_eV": -0.02, "final-state_part_in_r²SCAN_eV": -4.23}], "in_r²SCAN": {"bader_charge_without_and_with_the_hole_e": [-0.54, -0.01], "species'_gain_of_bader_electrons_with_the_hole": 0.6, "correction_for_the_hole's_images_already_included_eV": -0.01}}, {"line": "Cl 2p3/2", "atom": "Cl4", "which_is": "Cl in MoCl5, bonded to Mo", "atoms_like_it_with_itself": 1, "bond_lengths_ang": {"Mo": [2.3]}, "height_over_the_clean_face's_outermost_heavy_atom_ang": 4.6, "doubt": "The hole draws much of an electron from the slab, although it lies over 4 Å above the surface. That state may be weak in a spectrum, whose main line would then lie higher.", "binding_energy_eV": {"r²SCAN": 197.23, "RPBE": 197.38, "PBEsol": 197.44}, "shifts": [{"from": "free HCl's Cl bonded to H", "eV": {"r²SCAN": -5.31, "RPBE": -5.4, "PBEsol": -5.03}, "initial-state_part_in_r²SCAN_eV": -1.4, "final-state_part_in_r²SCAN_eV": -3.91}], "in_r²SCAN": {"bader_charge_without_and_with_the_hole_e": [-0.5, 0.02], "species'_gain_of_bader_electrons_with_the_hole": 0.81, "correction_for_the_hole's_images_already_included_eV": -0.15}}, {"line": "Cu 2p3/2", "atom": "Cu5", "which_is": "surface Cu bonded to 9 Cu, and to Cl and Mo of the species", "atoms_like_it_with_itself": 2, "bond_lengths_ang": {"Cu": "2.50 to 2.56", "species Cl": [2.33], "species Mo": [2.97]}, "height_over_the_clean_face's_outermost_heavy_atom_ang": 0.1, "binding_energy_eV": {"r²SCAN": 932.72, "RPBE": 932.73, "PBEsol": 932.74}, "shifts": [{"from": "the substrate's own line", "eV": {"r²SCAN": -0.08, "RPBE": -0.08, "PBEsol": -0.07}, "initial-state_part_in_r²SCAN_eV": -0.07, "final-state_part_in_r²SCAN_eV": -0.01}], "in_r²SCAN": {"bader_charge_without_and_with_the_hole_e": [0.11, 0.62], "correction_for_the_hole's_images_already_included_eV": 0.0}}, {"line": "Cu 2p3/2", "atom": "Cu6", "which_is": "surface Cu bonded to 9 Cu, and to Cl of the species", "atoms_like_it_with_itself": 4, "bond_lengths_ang": {"Cu": "2.49 to 2.56", "species Cl": [2.42]}, "height_over_the_clean_face's_outermost_heavy_atom_ang": 0.0, "binding_energy_eV": {"r²SCAN": 932.59, "RPBE": 932.59, "PBEsol": 932.6}, "shifts": [{"from": "the substrate's own line", "eV": {"r²SCAN": -0.21, "RPBE": -0.22, "PBEsol": -0.22}, "initial-state_part_in_r²SCAN_eV": -0.35, "final-state_part_in_r²SCAN_eV": 0.14}], "in_r²SCAN": {"bader_charge_without_and_with_the_hole_e": [0.14, 0.64], "correction_for_the_hole's_images_already_included_eV": 0.0}}, {"line": "Cu 2p3/2", "atom": "Cu7", "which_is": "surface Cu bonded to 9 Cu, and to Mo of the species", "atoms_like_it_with_itself": 1, "bond_lengths_ang": {"Cu": "2.40 to 2.56", "species Mo": [2.61]}, "height_over_the_clean_face's_outermost_heavy_atom_ang": -0.2, "binding_energy_eV": {"r²SCAN": 932.85, "RPBE": 932.84, "PBEsol": 932.85}, "shifts": [{"from": "the substrate's own line", "eV": {"r²SCAN": 0.05, "RPBE": 0.03, "PBEsol": 0.03}, "initial-state_part_in_r²SCAN_eV": -0.06, "final-state_part_in_r²SCAN_eV": 0.11}], "in_r²SCAN": {"bader_charge_without_and_with_the_hole_e": [-0.1, 0.39], "correction_for_the_hole's_images_already_included_eV": 0.0}}], "agreement_of_the_functionals": {"shifts_whose_sign_they_agree_on": 5, "shifts_whose_sign_they_disagree_on": 0, "other_shifts_within_0.1_eV_of_zero_in_one_or_more": 2, "their_mean_span": "0.19 eV, or 9% of the shifts' mean size"}, "clean_face's_top_atoms'_binding_energies_in_r²SCAN_eV": ["Cu bonded to 9 Cu, 0.0 Å deep: 932.48", "Cu bonded to 12 Cu, 2.0 Å deep: 932.77"], "structure": {"about": "In Å, with z along the outward normal. The atoms with lines are numbered, and the rest of the species and the slab's nearest atoms follow.", "cell_ang": [[10.07, 0.0, 0.0], [-5.035, 8.721, 0.0], [0.0, 0.0, 21.0]], "atoms": ["Mo1 0.00 0.00 0.00", "Cl2 -0.66 2.43 -0.22", "Cl3 2.35 0.63 -0.01", "Cl4 -0.31 0.18 2.28", "Cu5 0.59 -1.81 -2.28", "Cu6 0.58 2.60 -2.29", "Cu7 -0.66 0.39 -2.50", "Cl -2.44 -0.64 -0.22", "Cl 0.61 -2.35 -0.01", "Cu 1.86 0.40 -2.28", "Cu 0.62 1.13 -4.38", "Cu -0.67 -1.09 -4.38", "Cu -1.94 1.13 -4.39", "Cu -1.96 -1.80 -2.29", "Cu -3.21 0.40 -2.30", "Cu -1.95 2.59 -2.30", "Cu 1.84 4.76 -2.37", "Cu 1.85 -3.97 -2.37", "Cu 1.84 3.29 -4.36", "Cu -0.67 3.29 -4.37", "Cu -0.67 4.78 -2.38", "Cu -0.69 -3.98 -2.36", "Cu 1.83 -1.05 -4.34", "Cu 3.11 2.60 -2.36", "Cu 0.59 -3.24 -4.38", "Cu 3.13 -1.80 -2.38", "Cu 4.37 0.40 -2.37", "Cu 0.56 6.92 -2.38", "Cu 1.86 7.66 -4.37", "Cu 0.60 5.48 -4.39", "Cu -1.93 -3.22 -4.36", "Cu -1.93 5.48 -4.39", "Cu 3.10 1.12 -4.37"]}, "run_times": ["the ground state of a slab in VASP, in PBEsol and then RPBE and then r²SCAN (70 atoms): 4,087 s on 16 vCPUs (AMD EPYC).", "a ground state or a core hole in VASP, with no result as it ran out of memory, 7 runs: 671 to 1,472 s each on 16 vCPUs (AMD EPYC, Intel Xeon).", "a core hole of a slab in VASP, in PBEsol and then RPBE and then r²SCAN, 7 runs (70 atoms): 2,170 to 4,344 s each on 32 vCPUs (AMD EPYC, Intel Xeon)."]}